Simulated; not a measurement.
{"material": "amorphous Sc₀.₇Hf₀.₃O₁.₆₅ on Si", "family": "amorphous insulators on silicon, germanium and other cubic channels", "design": {"channel": "Si", "host": "Sc", "guest": "Hf", "share": 0.3, "nitrogen": 0}, "what": "one periodic stack of amorphous Sc₀.₇Hf₀.₃O₁.₆₅ and Si(001), with two interfaces", "formula": "Hf13Sc30O87Si88", "method": "A stack is periodic, with two abrupt interfaces on Si(001), and has no native oxide, interlayer, hydrogen or fixed charge. The insulator has just enough extra anions to take the electrons of the faces' cut bonds. The insulator was melted and quenched between the faces by the learned potential PET-MAD, with every mass set to 25 u, under restraints that keep the channel whole, its back bonds free of anions, the anions apart and the film unpolarised. Then r²SCAN relaxed it for up to about eight steps at one k-point, with the channel's inner planes held, and lined up the two sides by the potentials at their atoms. The insulator's edges are medians over 6 cells of the glass alone, which PET-MAD quenched and r²SCAN relaxed. They are from PBE0 with 1/ε∞ of exact exchange, in one snapshot of PET-MAD's zero-point and 300 K vibrations. The channel's edges are HSE06's at r²SCAN's lattice, with the valence edge raised as spin–orbit coupling raises r²SCAN's. The code is our DFT code, but for the channel's lattice and spin–orbit shift and the glass's ε∞, which are VASP's.", "check_against_measurements": {"summary": "This method failed its check, against internal photoemission from one group on 12 channels and photoemission from seven groups on silicon. Between channels, a change in the insulator's conduction edge over the channel's valence edge was 0.68 eV off (root mean square), where 0.5 was allowed and predicting no change gives 0.70. A change of insulator was 0.69 eV off for electrons, against 0.64, and 0.87 for holes, against 0.92. Without silica, both were about twice as far off as predicting no change. Against internal photoemission, the conduction edges of insulators other than silica lay 0.5 eV too low on silicon, on average, and 0.5 eV too high on germanium. Barriers for holes were 0.7 eV too high on average, and Al₂O₃'s and HfO₂'s on silicon 0.9 to 2.3 eV too high. Nine of the alloy channels weren't compared, SiGe among them. The channel's gap, which the barrier for electrons subtracts, is unchecked, as are the density, the permittivity and the bonds.", "properties": {}}, "caveats": ["The potential feels no long-range field, and it sets where the ions near the interface end up, and so the interface's dipole. Melting eight pairs again in r²SCAN moved their mean barriers by up to 0.7 eV, and the standard errors leave that out.", "A stack has a gap if r²SCAN gives it over 0.3 eV at its one k-point. The others are averaged in, and the mean is unsound if they are the majority.", "By our own rule, a cell is partly crystallised if its cations' strongest Bragg peak is over half a perfect crystal's. Glassy ones have 0.15 to 0.4 of it, and some lie between.", "The hybrid's gaps of these glasses can miss those of real films by about 2 eV either way. Silica's is 9.9 eV against a measured 8.9 (Afanas'ev and Stesmans, 2000)."], "against_photoemission": "This very pair wasn't compared. In the check's Sc₂O₃ on Si, the insulator's conduction edge over the channel's valence edge is 0.33 eV below one group's measured value, and the barrier for holes is 0.51 eV above what follows from that group's gap of the insulator. This design may miss by another amount.", "this_stack": {"electron_barrier_ev": 1.58, "hole_barrier_ev": 3.269, "r2scan_gap_at_one_k_point_ev": 1.245}, "mean_of_all_stacks": {"electron_barrier_ev": 1.392, "hole_barrier_ev": 3.458, "percent_with_a_gap": 100.0}, "partly_crystallised": false, "strongest_bragg_peak_of_the_cations": 0.309, "mean_atom_of_the_channel_faces": {"bonds_to_insulator_anions": 2.0, "bonds_to_insulator_cations": 0.0, "bonds_along_the_face": 0.0, "share_with_under_four_bonds": 0.0}, "largest_force_left_ev_angstrom": 0.072, "quench_ps": 14.4, "structure_from_learned_potential": {"lattice_angstrom": [[10.88, 0.0, 0.0], [0.0, 10.88, 0.0], [0.0, 0.0, 29.614]], "sites_fractional": [["Si", 0.0333, 0.0288, 0.4571], ["Si", 0.2379, 0.2373, 0.4588], ["Si", 0.986, 0.4809, 0.4625], ["Si", 0.2704, 0.7688, 0.4642], ["Si", 0.4832, 0.976, 0.4594], ["Si", 0.7733, 0.278, 0.4605], ["Si", 0.5303, 0.527, 0.4619], ["Si", 0.7337, 0.7382, 0.459], ["Si", 0.1259, 0.3769, 0.4141], ["Si", 0.3791, 0.1249, 0.4149], ["Si", 0.1336, 0.8764, 0.4145], ["Si", 0.3764, 0.6254, 0.4173], ["Si", 0.6307, 0.382, 0.4144], ["Si", 0.8768, 0.1287, 0.4153], ["Si", 0.6224, 0.8718, 0.4116], ["Si", 0.88, 0.6262, 0.4163], ["Si", 0.0009, 0.2515, 0.3676], ["Si", 0.2544, 0.002, 0.3674], ["Si", 0.0023, 0.7525, 0.3694], ["Si", 0.2525, 0.5017, 0.3692], ["Si", 0.5031, 0.253, 0.3693], ["Si", 0.7517, 0.0013, 0.3688], ["Si", 0.4967, 0.7471, 0.3672], ["Si", 0.7542, 0.5052, 0.3677], ["Si", 0.125, 0.125, 0.3215], ["Si", 0.375, 0.375, 0.3215], ["Si", 0.125, 0.625, 0.3215], ["Si", 0.375, 0.875, 0.3215], ["Si", 0.625, 0.125, 0.3215], ["Si", 0.875, 0.375, 0.3215], ["Si", 0.625, 0.625, 0.3215], ["Si", 0.875, 0.875, 0.3215], ["Si", 0.0, 0.0, 0.2755], ["Si", 0.25, 0.25, 0.2755], ["Si", 0.0, 0.5, 0.2755], ["Si", 0.25, 0.75, 0.2755], ["Si", 0.5, 0.0, 0.2755], ["Si", 0.75, 0.25, 0.2755], ["Si", 0.5, 0.5, 0.2755], ["Si", 0.75, 0.75, 0.2755], ["Si", 0.125, 0.375, 0.2296], ["Si", 0.375, 0.125, 0.2296], ["Si", 0.125, 0.875, 0.2296], ["Si", 0.375, 0.625, 0.2296], ["Si", 0.625, 0.375, 0.2296], ["Si", 0.875, 0.125, 0.2296], ["Si", 0.625, 0.875, 0.2296], ["Si", 0.875, 0.625, 0.2296], ["Si", 0.0, 0.25, 0.1837], ["Si", 0.25, 0.0, 0.1837], ["Si", 0.0, 0.75, 0.1837], ["Si", 0.25, 0.5, 0.1837], ["Si", 0.5, 0.25, 0.1837], ["Si", 0.75, 0.0, 0.1837], ["Si", 0.5, 0.75, 0.1837], ["Si", 0.75, 0.5, 0.1837], ["Si", 0.125, 0.125, 0.1378], ["Si", 0.375, 0.375, 0.1378], ["Si", 0.125, 0.625, 0.1378], ["Si", 0.375, 0.875, 0.1378], ["Si", 0.625, 0.125, 0.1378], ["Si", 0.875, 0.375, 0.1378], ["Si", 0.625, 0.625, 0.1378], ["Si", 0.875, 0.875, 0.1378], ["Si", 0.9992, 0.9987, 0.0903], ["Si", 0.2506, 0.2538, 0.0913], ["Si", 0.0016, 0.4957, 0.0911], ["Si", 0.2506, 0.7522, 0.0901], ["Si", 0.5015, 0.9944, 0.0904], ["Si", 0.7489, 0.2531, 0.0906], ["Si", 0.4966, 0.4994, 0.0905], ["Si", 0.7476, 0.7525, 0.0896], ["Si", 0.1295, 0.3766, 0.0422], ["Si", 0.3736, 0.123, 0.0479], ["Si", 0.1251, 0.8745, 0.0426], ["Si", 0.3723, 0.6237, 0.0429], ["Si", 0.6179, 0.3734, 0.0436], ["Si", 0.8746, 0.1276, 0.0446], ["Si", 0.6198, 0.8713, 0.0389], ["Si", 0.8731, 0.6187, 0.0468], ["Si", 0.0228, 0.2305, 0.9986], ["Si", 0.2333, 0.0255, 0.9992], ["Si", 0.0145, 0.7235, 0.0013], ["Si", 0.2309, 0.5239, 0.9939], ["Si", 0.5121, 0.2222, 0.9993], ["Si", 0.7294, 0.0251, 0.9982], ["Si", 0.5106, 0.7182, 0.9917], ["Si", 0.7256, 0.5188, 1.0], ["O", 0.2944, 0.9838, 0.8484], ["Sc", 0.3092, 0.8148, 0.5674], ["Sc", 0.635, 0.1411, 0.5541], ["O", 0.2213, 0.726, 0.5137], ["Sc", 0.1049, 0.6021, 0.5654], ["Hf", 0.0494, 0.5165, 0.8202], ["O", 0.4757, 0.2204, 0.5828], ["O", 0.7336, 0.7068, 0.7632], ["O", 0.6566, 0.1589, 0.6915], ["Hf", 0.3797, 0.0722, 0.8973], ["Sc", 0.6, 0.071, 0.8309], ["O", 0.4411, 0.6569, 0.6645], ["O", 0.7894, 0.989, 0.9497], ["O", 0.5541, 0.0155, 0.5059], ["O", 0.5505, 0.5081, 0.7727], ["O", 0.2576, 0.2325, 0.8843], ["O", 0.7774, 0.4371, 0.8509], ["O", 0.034, 0.9725, 0.595], ["O", 0.4535, 0.7328, 0.9397], ["Sc", 0.978, 0.7062, 0.8976], ["Hf", 0.2994, 0.7784, 0.6884], ["O", 0.1525, 0.7648, 0.8928], ["Sc", 0.3177, 0.51, 0.6454], ["Sc", 0.3792, 0.0631, 0.6103], ["O", 0.1249, 0.1245, 0.987], ["O", 0.4993, 0.4548, 0.6043], ["O", 0.8816, 0.3761, 0.474], ["O", 0.0142, 0.3336, 0.8309], ["Sc", 0.8136, 0.816, 0.8151], ["O", 0.65, 0.2233, 0.7947], ["Sc", 0.551, 0.7843, 0.8823], ["O", 0.3739, 0.8808, 0.6368], ["O", 0.9246, 0.3532, 0.6693], ["O", 0.3649, 0.6997, 0.7527], ["Hf", 0.1133, 0.1871, 0.8476], ["O", 0.9372, 0.6803, 0.6848], ["Sc", 0.9019, 0.893, 0.5517], ["O", 0.6952, 0.712, 0.8527], ["O", 0.9943, 0.2441, 0.5858], ["O", 0.7751, 0.4592, 0.9534], ["Sc", 0.5904, 0.5776, 0.5639], ["O", 0.4266, 0.1833, 0.7581], ["O", 0.2846, 0.9925, 0.556], ["Sc", 0.05, 0.7424, 0.7479], ["Hf", 0.078, 0.2191, 0.6521], ["O", 0.4303, 0.401, 0.686], ["O", 0.4794, 0.2003, 0.8594], ["Hf", 0.782, 0.7933, 0.706], ["O", 0.2019, 0.614, 0.6839], ["O", 0.4906, 0.4801, 0.5126], ["O", 0.719, 0.2368, 0.6097], ["O", 0.7723, 0.8188, 0.5031], ["O", 0.938, 0.7651, 0.9575], ["O", 0.9097, 0.8775, 0.7523], ["O", 0.1886, 0.7378, 0.6089], ["Sc", 0.3789, 0.3607, 0.9033], ["Sc", 0.3793, 0.3757, 0.5538], ["O", 0.4075, 0.7232, 0.845], ["Sc", 0.5668, 0.5415, 0.7023], ["O", 0.912, 0.1184, 0.6754], ["O", 0.8862, 0.1795, 0.7609], ["O", 0.5327, 0.9595, 0.7848], ["O", 0.0932, 0.0643, 0.8003], ["Hf", 0.7973, 0.276, 0.7119], ["Sc", 0.0468, 0.5132, 0.6849], ["O", 0.6338, 0.6328, 0.4802], ["O", 0.4455, 0.2523, 0.9513], ["O", 0.3649, 0.9287, 0.7251], ["Hf", 0.8774, 0.3865, 0.9069], ["Sc", 0.1255, 0.0878, 0.5567], ["O", 0.2132, 0.1595, 0.6127], ["O", 0.6363, 0.9129, 0.6896], ["O", 0.5649, 0.9827, 0.6015], ["Sc", 0.0077, 0.0555, 0.7389], ["O", 0.8355, 0.2099, 0.8784], ["Sc", 0.8168, 0.2836, 0.8125], ["O", 0.2937, 0.2879, 0.5051], ["Hf", 0.5093, 0.046, 0.7226], ["Hf", 0.8679, 0.0306, 0.8925], ["O", 0.9959, 0.5214, 0.8915], ["Sc", 0.2914, 0.6571, 0.8969], ["Sc", 0.7198, 0.554, 0.8024], ["O", 0.2181, 0.5593, 0.8408], ["O", 0.9766, 0.287, 0.9513], ["Sc", 0.5525, 0.7977, 0.6362], ["O", 0.3057, 0.9966, 0.9524], ["O", 0.6834, 0.6665, 0.6706], ["O", 0.7102, 0.2372, 0.5068], ["O", 0.4812, 0.745, 0.565], ["O", 0.0023, 0.9786, 0.507], ["O", 0.9845, 0.5145, 0.6134], ["O", 0.6262, 0.6238, 0.9837], ["Sc", 0.3044, 0.2776, 0.7186], ["O", 0.1779, 0.3733, 0.6708], ["O", 0.1337, 0.1345, 0.4763], ["Sc", 0.1222, 0.9073, 0.8468], ["O", 0.051, 0.0654, 0.8896], ["O", 0.2542, 0.4869, 0.5819], ["O", 0.1473, 0.1581, 0.7114], ["O", 0.6916, 0.7387, 0.5877], ["O", 0.0629, 0.5483, 0.7541], ["O", 0.3197, 0.3973, 0.7731], ["Sc", 0.6228, 0.8727, 0.5468], ["Sc", 0.3596, 0.8632, 0.7904], ["O", 0.4464, 0.4564, 0.8526], ["O", 0.5287, 0.9664, 0.8859], ["O", 0.2917, 0.4981, 0.9425], ["O", 0.8023, 0.4129, 0.7611], ["O", 0.4251, 0.1564, 0.6704], ["O", 0.7596, 0.9881, 0.8396], ["O", 0.9394, 0.8672, 0.8655], ["O", 0.9591, 0.7341, 0.5798], ["O", 0.1258, 0.8544, 0.6977], ["O", 0.6213, 0.1251, 0.9858], ["O", 0.6722, 0.4016, 0.68], ["Hf", 0.8661, 0.3631, 0.602], ["O", 0.8482, 0.875, 0.6471], ["Sc", 0.7582, 0.0374, 0.6412], ["Sc", 0.0391, 0.8299, 0.6368], ["Sc", 0.4879, 0.3123, 0.8029], ["O", 0.1703, 0.8158, 0.7918], ["O", 0.7667, 0.0067, 0.5677], ["O", 0.3821, 0.8698, 0.475], ["Sc", 0.8324, 0.6471, 0.618], ["Hf", 0.5489, 0.292, 0.6454], ["O", 0.0395, 0.5312, 0.5089], ["Hf", 0.3728, 0.5605, 0.7982], ["O", 0.1241, 0.6276, 0.9821], ["O", 0.9402, 0.6652, 0.8192], ["O", 0.7558, 0.5023, 0.5806]]}, "structure_after_r2scan": {"lattice_angstrom": [[10.88, 0.0, 0.0], [0.0, 10.88, 0.0], [0.0, 0.0, 29.614]], "sites_fractional": [["Si", 0.0308, 0.0292, 0.4574], ["Si", 0.2351, 0.2364, 0.4589], ["Si", 0.9828, 0.4804, 0.4625], ["Si", 0.2685, 0.7689, 0.4639], ["Si", 0.4805, 0.975, 0.4598], ["Si", 0.7715, 0.2781, 0.4607], ["Si", 0.5279, 0.5265, 0.4617], ["Si", 0.73, 0.7372, 0.4589], ["Si", 0.1241, 0.3771, 0.4146], ["Si", 0.3775, 0.1249, 0.4156], ["Si", 0.1312, 0.877, 0.4151], ["Si", 0.3741, 0.625, 0.4176], ["Si", 0.6287, 0.3814, 0.4148], ["Si", 0.8745, 0.1284, 0.4159], ["Si", 0.6205, 0.8723, 0.412], ["Si", 0.8781, 0.6266, 0.4169], ["Si", 0.0001, 0.2507, 0.3678], ["Si", 0.2536, 0.0014, 0.3675], ["Si", 0.0014, 0.7519, 0.3693], ["Si", 0.2512, 0.5005, 0.369], ["Si", 0.5021, 0.2521, 0.3692], ["Si", 0.751, 0.0007, 0.3687], ["Si", 0.496, 0.7466, 0.3672], ["Si", 0.7531, 0.5046, 0.3678], ["Si", 0.125, 0.125, 0.3215], ["Si", 0.375, 0.375, 0.3215], ["Si", 0.125, 0.625, 0.3215], ["Si", 0.375, 0.875, 0.3215], ["Si", 0.625, 0.125, 0.3215], ["Si", 0.875, 0.375, 0.3215], ["Si", 0.625, 0.625, 0.3215], ["Si", 0.875, 0.875, 0.3215], ["Si", 0.0, 0.0, 0.2755], ["Si", 0.25, 0.25, 0.2755], ["Si", 0.0, 0.5, 0.2755], ["Si", 0.25, 0.75, 0.2755], ["Si", 0.5, 0.0, 0.2755], ["Si", 0.75, 0.25, 0.2755], ["Si", 0.5, 0.5, 0.2755], ["Si", 0.75, 0.75, 0.2755], ["Si", 0.125, 0.375, 0.2296], ["Si", 0.375, 0.125, 0.2296], ["Si", 0.125, 0.875, 0.2296], ["Si", 0.375, 0.625, 0.2296], ["Si", 0.625, 0.375, 0.2296], ["Si", 0.875, 0.125, 0.2296], ["Si", 0.625, 0.875, 0.2296], ["Si", 0.875, 0.625, 0.2296], ["Si", 0.0, 0.25, 0.1837], ["Si", 0.25, 0.0, 0.1837], ["Si", 0.0, 0.75, 0.1837], ["Si", 0.25, 0.5, 0.1837], ["Si", 0.5, 0.25, 0.1837], ["Si", 0.75, 0.0, 0.1837], ["Si", 0.5, 0.75, 0.1837], ["Si", 0.75, 0.5, 0.1837], ["Si", 0.125, 0.125, 0.1378], ["Si", 0.375, 0.375, 0.1378], ["Si", 0.125, 0.625, 0.1378], ["Si", 0.375, 0.875, 0.1378], ["Si", 0.625, 0.125, 0.1378], ["Si", 0.875, 0.375, 0.1378], ["Si", 0.625, 0.625, 0.1378], ["Si", 0.875, 0.875, 0.1378], ["Si", 0.9986, 0.0007, 0.0898], ["Si", 0.2494, 0.2537, 0.0914], ["Si", 0.0017, 0.4958, 0.0914], ["Si", 0.2508, 0.7515, 0.0904], ["Si", 0.502, 0.9935, 0.0914], ["Si", 0.7512, 0.2509, 0.0903], ["Si", 0.4964, 0.4995, 0.0912], ["Si", 0.7475, 0.752, 0.0904], ["Si", 0.1273, 0.3766, 0.0415], ["Si", 0.3743, 0.1219, 0.0494], ["Si", 0.1249, 0.8743, 0.0435], ["Si", 0.3721, 0.6224, 0.0431], ["Si", 0.6173, 0.3721, 0.0453], ["Si", 0.8763, 0.1288, 0.0415], ["Si", 0.6177, 0.8678, 0.0399], ["Si", 0.873, 0.6195, 0.0478], ["Si", 0.0294, 0.2315, 0.9945], ["Si", 0.2367, 0.0221, 0.0015], ["Si", 0.0137, 0.7249, 0.0027], ["Si", 0.229, 0.5243, 0.9948], ["Si", 0.5111, 0.2226, 0.0014], ["Si", 0.7239, 0.0221, 0.0001], ["Si", 0.5134, 0.7123, 0.9925], ["Si", 0.7273, 0.515, 0.003], ["O", 0.2949, 0.97, 0.8498], ["Sc", 0.3048, 0.8127, 0.567], ["Sc", 0.6325, 0.1388, 0.5541], ["O", 0.2188, 0.7247, 0.5135], ["Sc", 0.1017, 0.5989, 0.5658], ["Hf", 0.0462, 0.5142, 0.8199], ["O", 0.4715, 0.2165, 0.584], ["O", 0.7306, 0.6988, 0.7632], ["O", 0.651, 0.1546, 0.6924], ["Hf", 0.371, 0.0642, 0.8985], ["Sc", 0.5902, 0.0636, 0.8327], ["O", 0.4391, 0.6524, 0.6664], ["O", 0.7733, 0.9778, 0.9507], ["O", 0.5499, 0.0138, 0.507], ["O", 0.5456, 0.5072, 0.7736], ["O", 0.2426, 0.2205, 0.8909], ["O", 0.7638, 0.4266, 0.8544], ["O", 0.0259, 0.9706, 0.5957], ["O", 0.4551, 0.7272, 0.9404], ["Sc", 0.9786, 0.7051, 0.8995], ["Hf", 0.2943, 0.7724, 0.6874], ["O", 0.1518, 0.762, 0.8936], ["Sc", 0.3167, 0.5021, 0.6458], ["Sc", 0.3743, 0.0586, 0.6112], ["O", 0.134, 0.1261, 0.9884], ["O", 0.4956, 0.4513, 0.6052], ["O", 0.8789, 0.376, 0.4754], ["O", 0.0042, 0.3389, 0.8351], ["Sc", 0.8074, 0.8095, 0.815], ["O", 0.6449, 0.2189, 0.8005], ["Sc", 0.5478, 0.7806, 0.8828], ["O", 0.3708, 0.8766, 0.6368], ["O", 0.9216, 0.3506, 0.6702], ["O", 0.343, 0.6957, 0.7542], ["Hf", 0.072, 0.1924, 0.871], ["O", 0.9333, 0.6768, 0.6856], ["Sc", 0.8982, 0.8896, 0.551], ["O", 0.6888, 0.7042, 0.8522], ["O", 0.994, 0.2399, 0.5877], ["O", 0.7863, 0.4472, 0.9589], ["Sc", 0.5875, 0.574, 0.5639], ["O", 0.4252, 0.1786, 0.7591], ["O", 0.2792, 0.9913, 0.5571], ["Sc", 0.0446, 0.7422, 0.7487], ["Hf", 0.0714, 0.2098, 0.6557], ["O", 0.4288, 0.395, 0.6872], ["O", 0.4651, 0.1959, 0.861], ["Hf", 0.7778, 0.7899, 0.7066], ["O", 0.1994, 0.6059, 0.6817], ["O", 0.4884, 0.4782, 0.5127], ["O", 0.7164, 0.2328, 0.6107], ["O", 0.7685, 0.816, 0.5038], ["O", 0.9375, 0.7679, 0.9586], ["O", 0.9038, 0.8754, 0.7536], ["O", 0.185, 0.7369, 0.6091], ["Sc", 0.3699, 0.3514, 0.9045], ["Sc", 0.3774, 0.3731, 0.5536], ["O", 0.4051, 0.7185, 0.8453], ["Sc", 0.5659, 0.5362, 0.7027], ["O", 0.903, 0.1185, 0.6761], ["O", 0.8786, 0.1737, 0.762], ["O", 0.524, 0.9548, 0.7857], ["O", 0.0665, 0.081, 0.8167], ["Hf", 0.7941, 0.2693, 0.7117], ["Sc", 0.045, 0.5096, 0.6852], ["O", 0.6303, 0.6325, 0.4807], ["O", 0.4442, 0.255, 0.9536], ["O", 0.3599, 0.9224, 0.725], ["Hf", 0.8747, 0.3889, 0.9067], ["Sc", 0.1189, 0.0874, 0.5582], ["O", 0.2057, 0.1474, 0.6169], ["O", 0.6315, 0.9082, 0.6911], ["O", 0.5631, 0.9788, 0.6026], ["Sc", 0.011, 0.0545, 0.751], ["O", 0.8599, 0.1961, 0.8792], ["Sc", 0.8147, 0.2771, 0.8137], ["O", 0.2896, 0.2856, 0.506], ["Hf", 0.5034, 0.0392, 0.723], ["Hf", 0.8598, 0.0112, 0.8951], ["O", 0.9891, 0.5228, 0.8927], ["Sc", 0.2898, 0.6532, 0.8974], ["Sc", 0.7143, 0.5481, 0.8039], ["O", 0.2132, 0.5591, 0.8411], ["O", 0.0041, 0.2808, 0.9421], ["Sc", 0.549, 0.7942, 0.6365], ["O", 0.3074, 0.9874, 0.9549], ["O", 0.6804, 0.6631, 0.6708], ["O", 0.7083, 0.2367, 0.5075], ["O", 0.4777, 0.7421, 0.5664], ["O", 0.9996, 0.9794, 0.5077], ["O", 0.9813, 0.5113, 0.6139], ["O", 0.6286, 0.6169, 0.9833], ["Sc", 0.3008, 0.2727, 0.7204], ["O", 0.1743, 0.3644, 0.6724], ["O", 0.1296, 0.1357, 0.4766], ["Sc", 0.1178, 0.9136, 0.8512], ["O", 0.0426, 0.0356, 0.9033], ["O", 0.2512, 0.4826, 0.5825], ["O", 0.1393, 0.153, 0.7168], ["O", 0.6881, 0.7355, 0.588], ["O", 0.0626, 0.5477, 0.7543], ["O", 0.3166, 0.3934, 0.7734], ["Sc", 0.6188, 0.8698, 0.5471], ["Sc", 0.3487, 0.8602, 0.7908], ["O", 0.4362, 0.4497, 0.8538], ["O", 0.5241, 0.9627, 0.8881], ["O", 0.2866, 0.4961, 0.9431], ["O", 0.7976, 0.4058, 0.7633], ["O", 0.4203, 0.1513, 0.6714], ["O", 0.7502, 0.9794, 0.8411], ["O", 0.9325, 0.8577, 0.8649], ["O", 0.9552, 0.7311, 0.5805], ["O", 0.1224, 0.8454, 0.6976], ["O", 0.6203, 0.1262, 0.9873], ["O", 0.6702, 0.3965, 0.6809], ["Hf", 0.8654, 0.3593, 0.6027], ["O", 0.8434, 0.8714, 0.6479], ["Sc", 0.7553, 0.0338, 0.6412], ["Sc", 0.0338, 0.8274, 0.637], ["Sc", 0.4811, 0.307, 0.805], ["O", 0.1541, 0.8373, 0.7911], ["O", 0.7632, 0.0034, 0.5682], ["O", 0.3805, 0.8684, 0.4764], ["Sc", 0.8281, 0.6434, 0.6185], ["Hf", 0.5453, 0.2863, 0.6463], ["O", 0.036, 0.53, 0.5094], ["Hf", 0.3677, 0.556, 0.7988], ["O", 0.122, 0.6282, 0.9831], ["O", 0.9342, 0.6589, 0.8191], ["O", 0.7509, 0.498, 0.5824]]}, "definitions": "The barrier for holes is the channel's valence edge less the insulator's, and that for electrons is the insulator's conduction edge less the channel's. By our own rule, the glass's valence edge passes over one filled level for every 20 anions, which in oxides usually puts it 0.2 to 0.7 eV under the highest, and with nitrogen can put it further. Its conduction edge passes over up to as many empty levels that are spread over fewer than ten atoms.", "run_times": ["r²SCAN and HSE06 on the channel's crystal in our DFT code (8 atoms): 26 s on 16 vCPUs (Intel Xeon).", "melt, quench and vibrations of the glass with PET-MAD, 6 runs (106 atoms): 2,144 to 2,496 s each on 4 vCPUs (AMD EPYC).", "r²SCAN relaxation of the glass in our DFT code, 6 runs (106 atoms): 123 to 432 s each on 16 vCPUs (AMD EPYC).", "levels of the glass in our DFT code, once with HSE06 and twice with dielectric-dependent PBE0, 6 runs (106 atoms): 331 to 593 s each on 16 vCPUs (AMD EPYC).", "melt and quench of the insulator on the channel with PET-MAD, 10 runs (218 atoms): 603 to 1,616 s each on 16 vCPUs (AMD EPYC, Intel Xeon).", "r²SCAN relaxation of the stack in our DFT code, 10 runs (218 atoms): 156 to 332 s each on 16 vCPUs (AMD EPYC, Intel Xeon)."]}